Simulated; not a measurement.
{"formula": "Ca2Ga5Al3", "space_group": "P-4m2", "property": "electric field gradients and quadrupole couplings", "method": {"name": "r²SCAN", "program": "dft", "known_error": "In our tests on 74 crystals, 83 quadrupole couplings of various elements lay typically 10% from the measured ones, and within 25% four times in five, though small ones can be far off."}, "notes": ["The gradients are for atoms at rest. Vzz is the tensor's principal value of largest size. A coupling is the size of eQVzz/h, for the isotope's tabulated quadrupole moment Q (Stone, IAEA, INDC(NDS)-0833, 2021). A site's number counts its element's sites in the structure's order."], "caution": "Some of these results are doubtful; see the notes after them.", "values": {"sites": {"Ca": {"Vzz_1e21_V_per_m2": 0.82, "asymmetry": 0.32, "isotope": "43Ca", "quadrupole_coupling_size_MHz": 0.809, "highest_NQR_line_MHz": 0.172}, "Ga1": {"Vzz_1e21_V_per_m2": -5.56, "asymmetry": 0.0, "isotope": "69Ga", "quadrupole_coupling_size_MHz": 23.0, "highest_NQR_line_MHz": 11.5}, "Ga2": {"Vzz_1e21_V_per_m2": -5.2, "asymmetry": 0.0, "isotope": "69Ga", "quadrupole_coupling_size_MHz": 21.5, "highest_NQR_line_MHz": 10.7}, "Ga3": {"Vzz_1e21_V_per_m2": -4.54, "asymmetry": 0.0, "isotope": "69Ga", "quadrupole_coupling_size_MHz": 18.8, "highest_NQR_line_MHz": 9.38}, "Ga4": {"Vzz_1e21_V_per_m2": -3.25, "asymmetry": 0.05, "isotope": "69Ga", "quadrupole_coupling_size_MHz": 13.4, "highest_NQR_line_MHz": 6.73}, "Al1": {"Vzz_1e21_V_per_m2": -2.1, "asymmetry": 0.0, "Vzz_axis": "along c", "isotope": "27Al", "quadrupole_coupling_size_MHz": 7.45, "highest_NQR_line_MHz": 2.24}, "Al2": {"Vzz_1e21_V_per_m2": 1.23, "asymmetry": 0.59, "Vzz_axis": "at right angles to c", "isotope": "27Al", "quadrupole_coupling_size_MHz": 4.37, "highest_NQR_line_MHz": 1.24}}}, "structure": {"cell": {"a": 4.34, "c": 10.779}, "sites": [["Ca", "2g", 0, 0.5, 0.244], ["Ga", "1a", 0, 0, 0], ["Ga", "1b", 0.5, 0.5, 0], ["Ga", "1c", 0.5, 0.5, 0.5], ["Ga", "2g", 0, 0.5, 0.8675], ["Al", "1d", 0, 0, 0.5], ["Al", "2g", 0, 0.5, 0.6374]], "relaxed_in": "r²SCAN", "starting_structure": "a calculated one from the Alexandria database"}, "ground_state": {"method": "r²SCAN", "program": "dft", "energy_above_hull_meV_per_atom": 65, "magnetic_order": "none"}, "notes_on_the_results": {"notes": ["By Löwdin's projections, Al1's p orbital along the axis of Vzz holds 0.84 electrons, and the two across it 0.64 each on average; Al2's p orbital along the axis of Vzz holds 0.73 electrons, and the two across it 0.78 each on average. These counts move charge from anions to cations, so they compare only between sites with like neighbours, and to about 0.03 electron. In our tests such counts followed large changes of a gradient, but not always those of about 10%.", "At Ca, Ga1, Ga2, Ga3 and Ga4, a coarser mesh of k-points may change the gradient by up to a quarter, or by 0.04 × 10²¹ V/m² where it is small."]}, "run_times": {"this_property": ["r²SCAN single point with electric field gradients, 2 runs (10 atoms): 21 s (968 k-points) and 26 s (1,960 k-points) on 16 vCPUs (Intel Xeon).", "r²SCAN single point (10 atoms, 432 k-points): 45 s on 4 vCPUs (Intel Xeon).", "Together these used 16 vCPU-minutes."]}}